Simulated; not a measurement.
{"formula": "K2AgPuCl8", "space_group": "P2/m", "property": "a calculation that gave no result", "of": {"calculation": "an absorption spectrum", "settings": {"gap": "HSE06", "wavelength": 589, "thickness": 500}}, "method": {"name": "an absorption spectrum, for the crystal as relaxed in r²SCAN+rVV10", "program": "dft"}, "notes": ["The remaining notes are on the crystal's structure and ground state.", "A partly filled 5f shell has several states in r²SCAN, and a calculation can end in one that is up to 0.1 eV per atom above the lowest, with another gap and another ranking of the magnetic orders.", "Without a U, the gap in r²SCAN+rVV10 of a compound with moments on an open d shell can be several times too narrow.", "With spin–orbit coupling a gap in r²SCAN+rVV10 is usually too narrow, so it needn't be nearer the real one than the gap without.", "r²SCAN+rVV10 can choose the wrong magnetic order, or give one to a crystal that really has none."], "caution": "The crystal's structure or ground state is in some doubt; see the notes after the results.", "structure": {"cell": {"a": 6.464, "b": 8.332, "c": 6.687, "beta": 93.26}, "sites": [["K", "2i", 0, 0.2378, 0], ["Ag", "1g", 0.5, 0, 0.5], ["Pu", "1h", 0.5, 0.5, 0.5], ["Cl", "2m", 0.3056, 0, 0.1889], ["Cl", "2n", 0.2891, 0.5, 0.1606], ["Cl", "4o", 0.2685, 0.2658, 0.622]], "relaxed_in": "r²SCAN+rVV10", "starting_structure": "a calculated one from the Alexandria database"}, "ground_state": {"method": "r²SCAN+rVV10", "program": "dft", "energy_above_hull_meV_per_atom": 85, "magnetic_order": "ferrimagnetic", "kind_of_order_is_decided_in_this_method": false}, "notes_on_the_results": {"notes": ["The electrons settled in another state when the spectrum was calculated.", "The remaining notes are on the crystal's structure and ground state.", "The ground state's moments on plutonium are the spins alone, without the orbital moments that spin–orbit coupling brings. The real moments on plutonium, and their order, may be quite different, or they may vanish.", "The magnetic order is undecided, since the lowest states are too close to rank with confidence."]}, "run_times": {"this_calculation": ["r²SCAN+rVV10 single point with independent-particle optics (12 atoms, 120 k-points, 76 empty bands, k·p interpolation between the k-points, spin-polarised): 9.6 min on 16 vCPUs (Intel Xeon)."]}}